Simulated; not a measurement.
{"formula": "HfTiN2", "space_group": "P4/mmm", "property": "electron–phonon coupling and superconductivity", "method": {"name": "Harmonic phonons and their coupling to the electrons by linear response in PBEsol, with spin–orbit coupling, and then the isotropic Eliashberg equations, with an assumed μ* of 0.13, the conventional value (arXiv:cond-mat/9604124), which we take at the phonons' root mean square energy", "program": "dft", "known_error": "In our tests on 11 heavy superconductors it gave 0.4 to 3.4 times the measured transition temperatures, and typically 0.8 times."}, "notes": ["The mesh of phonons stands for a supercell 12 Å wide. The electrons' smearing of 0.4 eV, with which the phonons were calculated, can hide a weak charge-density wave.", "Our own script gets the gap at 0 K, which is Δ and not 2Δ, from the isotropic transition by Mitrović's fit, the coherence length from that gap, and the penetration depth from λ and the plasma energy, as means over directions for a crystal without defects.", "It's in PBEsol since the DFT code's linear response in r²SCAN doesn't take spin–orbit coupling."], "caution": "Some of these results are doubtful; see the notes after them.", "values": {"electron_phonon_coupling_lambda": 0.85, "lambda_by_the_element_that_moves": {"Hf": 0.28, "Ti": 0.37, "N": 0.2}, "three_lowest_branches_share_of_lambda_percent": 40, "most_strongly_coupled_share_of_the_zone_that_gives_half_of_lambda_percent": 35, "superconducting_temperature_K": 12, "superconducting_temperature_at_other_mu_star_K": {"0.10": 15, "0.16": 9.4}, "superconducting_temperature_anisotropic_K": 14, "superconducting_temperature_by_mcmillans_formula_K": 13, "superconducting_temperature_by_allen_and_dynes_formula_K": 14, "superconducting_gap_meV": 1.9, "gap_spread_percent": 62, "london_penetration_depth_nm": 34, "coherence_length_nm": 46, "sommerfeld_coefficient_with_phonon_enhancement_mJ_per_K2_per_mol_of_formula_units": 6.9, "states_of_both_spins_at_fermi_level_per_eV_per_atom": 0.4, "plasma_energy_eV": 7.9, "root_mean_square_fermi_speed_1e6_m_per_s": 0.8, "coupling_weighted_logarithmic_mean_phonon_energy_meV": 26, "coupling_weighted_root_mean_square_phonon_energy_meV": 35, "lambda_times_mean_square_phonon_energy_meV2": 1100, "phonon_energy_below_which_half_of_lambda_lies_meV": 22, "highest_phonon_energy_meV": 81}, "structure": {"cell": {"a": 3.116, "c": 4.395}, "sites": [["Hf", "1a", 0, 0, 0], ["Ti", "1d", 0.5, 0.5, 0.5], ["N", "1b", 0, 0, 0.5], ["N", "1c", 0.5, 0.5, 0]], "relaxed_in": "r²SCAN", "starting_structure": "an ordered model of a disordered alloy, made by putting other elements into a structure from the Materials Project or the Crystallography Open Database and relaxing it with the learned potential PET-OMat"}, "ground_state": {"method": "r²SCAN", "program": "dft", "energy_above_hull_meV_per_atom": 46, "magnetic_order": "none"}, "notes_on_the_results": {"notes": ["The values aren't for the structure given, but for the one to which it relaxes again in PBEsol without spin–orbit coupling, where its volume is 1.8% smaller.", "The anisotropic transition temperature is from equations that let the gap vary over the Fermi surface, and follow the density of states away from the Fermi level. At a quarter of that temperature, the middle 90% of the states at the Fermi level have gaps of 1.48 to 2.72 meV, a spread of 62% of their mean.", "With an eighth of the points on the mesh for the Fermi surface, λ comes out 2% lower, and the transition 0.5 K lower. The full mesh's density of states is within 3% of the converged one. The phonons' own mesh wasn't refined.", "The remaining notes are on the crystal's structure and ground state.", "Another structure of this formula, one from Alexandria in space group I4_1/amd, lies 6 meV per atom below the crystal."]}, "run_times": {"this_property": ["PBEsol single point (4 atoms, 192 k-points): 4 s on 4 vCPUs (AMD EPYC).", "PBEsol relaxation, 2 runs (4 atoms): 8 s (864 k-points, 5 steps) and 17 s (4,840 k-points, 4 steps) on 4 vCPUs (AMD EPYC).", "PBEsol+SOC DFPT electron–phonon coupling with its ground state, Boltzmann resistivity and Eliashberg equations (4 atoms, 864 k-points, 32-point q-mesh, 16,384-point fine k- and q-mesh): 18 min on 60 vCPUs (AMD EPYC).", "Together these used 18 vCPU-hours."]}}